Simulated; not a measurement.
{"formula": "CaInF5", "space_group": "C2/c", "property": "point defect", "of": {"defect": "interstitial Ca"}, "method": {"name": "r²SCAN supercell at one k-point, searched from several starting structures in PBEsol, corrected for its size, and set against HSE06's band edges", "program": "VASP 6.6.1, with our DFT code for the band edges and the permittivity, and pydefect 0.10.1 for the correction"}, "notes": ["Charges from +2 to 0 were calculated, in a supercell of 70 atoms whose images lie 10.4 Å apart. There, at one mean-value k-point, away from Γ, VASP relaxed six defect structures with PBEsol, and then, with r²SCAN, the best at each charge that the defect held. A relaxation stops, often at its first step in the second functional, once it is predicted to gain under 4 meV more in the first or 8 meV in the second, and that gain is counted. One that runs out of steps may have up to 50 meV left. The size correction (after Kumagai and Oba) uses a static permittivity of 4.7 to 9.2 by axis.", "Only its likeliest places were calculated, so a lower one may have been missed. Only the nearest neighbours are listed, so longer bonds may be left out.", "The remaining notes are on the crystal's structure and ground state.", "The gap of a halide in r²SCAN is typically 25 to 35% too narrow, by our tests."], "caution": "Some of these results are doubtful; see the notes after them.", "values": {"stable_charges": null, "transition_levels": null, "formation_energy_with_fermi_level_at_valence_band_top_eV": null, "formation_energy_with_fermi_level_in_mid_gap_eV": null}, "structure": {"cell": {"a": 9.325, "b": 6.735, "c": 7.945, "beta": 115.2}, "sites": [["Ca", "4e", 0, 0.4613, 0.25], ["In", "4a", 0, 0, 0], ["F", "4e", 0, 0.1044, 0.25], ["F", "8f", 0.0122, 0.3052, 0.9661], ["F", "8f", 0.2397, 0.025, 0.6255]], "relaxed_in": "r²SCAN", "starting_structure": "a calculated one, made by putting other elements into a structure from the Materials Project or the Crystallography Open Database and relaxing it with the learned potential PET-OMat"}, "ground_state": {"method": "r²SCAN", "program": "our DFT code", "energy_above_hull_meV_per_atom": 32, "magnetic_order": "none"}, "notes_on_the_results": {"notes": ["The band edges are HSE06's, by our DFT code, 7.4 eV apart. Aligned by the mean electrostatic potential, HSE06's valence-band top lies 1.06 eV below r²SCAN's, and its conduction-band bottom 0.37 eV above r²SCAN's, whose gap is 5.95 eV with the supercell's settings. Unless it is said below, a deep level stays put while those edges move, so its depth changes by that edge's shift.", "The defect's levels aren't settled, since at a charge of 0 the whole cell rearranged. Started from the same rearrangement, the perfect supercell gains nothing that matters in PBEsol, so the rearrangement is the defect's own, and reaches too far for this cell.", "The study goes on without counting those runs of the defect, so none of the numbers below is settled. That leaves no calculated state at a charge of 0, though one there may be stable. It may lie far lower, so any formation energy below may be far too high, and any charge beyond those that were calculated is a guess. As the Fermi level rises through the gap, the defect's charge goes from +2 to +1, then 0. (+2/+1) lies 4.69 eV above the valence-band top and 2.68 eV below the conduction-band bottom: its electron traps itself on a single In (one with 6 F neighbours). That comes from the closed shell's own orbital, counted from the band edge, which avoids the self-interaction that spreads such a carrier. This level moves with that edge, so HSE06's shift is no part of its depth. (+1/0) isn't settled: at a charge of 0, a state that holds its electron may be missing. It isn't known whether the defect can turn negative.", "At a charge of +2, it has 7 F at 2.22 to 2.47 Å. At a charge of +1 the defect has the trapped electron. 56% of its orbital is on one In, with 30% in all on three F nearby. The In's 6 bonds to F, of 1.99 to 2.17 Å, lengthen by between 0.10 and 0.29 Å. The In moves 0.43 Å relative to those neighbours.", "Formation energy, not settled: −1.14 eV with the Fermi level in mid-gap (−8.51 eV at the valence-band top and 3.36 eV or less at the conduction-band bottom), under the conditions of growth that favour the defect most, with a chemical potential, counted from the element at 0 K, of −5.29 eV for Ca, in equilibrium with solid CaF₂ from the Materials Project, solid InF₃ from the Materials Project and solid InF₂ from Alexandria. Under the conditions that favour it least, it costs 5.26 eV more. Where the energy is below zero, the defect would form until it had moved the Fermi level. These energies put the crystal 32 meV per atom above its competing phases of other formulas, so it is taken as level with them, which narrows the chemical potentials' range or fixes them.", "At a charge of +1 the defect can capture a hole from the valence-band top, which frees 4.69 eV. Its luminescence isn't settled, since its levels aren't, so these numbers are only for information. The atoms then move, by 6.1 amu^½ Å in mass-weighted distance, and give 2.29 eV to phonons, so the emission peaks at 2.39 eV. Of that relaxation, 0.45 eV is the correction for the cell's size, mostly for the ions' polarisation beyond it. The motion and its forces are only those within the cell. By the forces that set off that motion, the phonons' mean energy is 41 meV, and so the Huang–Rhys factor is 56. That makes the band 0.72 eV wide at half its height in the cold, and 0.89 eV at 300 K. The two states' parabolas cross 0.62 eV up, which is the classical barrier to capture without light. Any error in HSE06's gap passes into these energies.", "At a charge of 0 at least one starting structure didn't settle, or rearranged the whole cell, and is left out.", "These further numbers aren't settled. A state at a charge of 0 isn't counted, since the whole cell rearranged. If it is counted, then by r²SCAN's own states, at +2, +1 and 0, without the trapped one, the metastable (+1/0) lies 3.63 eV below the conduction-band bottom, and (+2/0) lies 2.21 eV below the conduction-band bottom. A carrier in a wide orbital is counted from its band edge there, and moves with it from r²SCAN to HSE06. The energy of so spread an electron depends on the cell. At its one k-point, the perfect crystal's lowest empty level lies 0.34 eV above the conduction-band bottom.", "Another form of this crystal is 1 meV per atom lower, so this one may be unstable to a distortion that this supercell can't hold."], "on_the_method": {"known_error": "This sort of defect wasn't checked systematically, but donors' levels deeper than 0.1 eV were 0.4 eV from measured ones on average, and anion vacancies' 0.6 eV; formation energies were 0.5 eV off for Schottky and Frenkel pairs, nearly all in halides, and a like calculation of neutral oxygen vacancies was 0.8 eV off."}}, "run_times": {"this_property": ["Our DFT code, r²SCAN single point (14 atoms, 48 k-points): 11 s on 4 vCPUs (Intel Xeon).", "Our DFT code, HSE06 single point with band energies (14 atoms, 30 k-points, bands at 2 k-points): 34 s on 16 vCPUs (AMD EPYC).", "Our DFT code, r²SCAN single point with band energies (14 atoms, 98 k-points, bands at 4 k-points): 17 s on 4 vCPUs (Intel Xeon).", "Our DFT code, r²SCAN DFPT Γ-point phonons, permittivity and Born charges with their ground state (14 atoms, 48 k-points, further k-points of its own for the field's response): 26 s on 16 vCPUs (AMD EPYC).", "pydefect, finite-size charge corrections, 14 runs: 2 to 3 s each on 4 vCPUs (Intel Xeon), summing to 30 s.", "Its runs, timed or not, include those on the perfect crystal, and any on an element, but not those behind its hull of competing phases."]}}